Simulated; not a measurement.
{"formula": "MgCoSn4", "space_group": "I4/mcm", "property": "magnetic ground state among collinear orders", "method": {"name": "r²SCAN", "program": "dft", "known_error": "On metals of V to Ni other than oxides and halides in our tests, it told rightly whether a magnet has a net moment or is an antiferromagnet in 82 of 96, made strong magnets' net moments 14% too large on average, and gave moments to 13 of 22 that have no magnetic order. Its competing phases and elements may have used any of our builds. Put on one zero, their energies agreed within 0.13 meV per atom in nine of ten, but about one magnetic run in fifty ended in another state."}, "notes": ["The moments are spins alone, and a site's is that within a sphere whose radius is about 0.4 of its atom's shortest bond.", "The values with spin–orbit coupling rest on a further run, with no atom moved and the spins started along c. All the others leave it out.", "The polarisation is averaged over about 0.1 eV.", "Moments that are too large can reverse the polarisation's sign, as they do in iron.", "r²SCAN puts the magnetic metals Cr, Fe and Co too low in energy beside many of their compounds, so one that has been made can seem unstable, most of all where that element is among its competing phases. r²SCAN puts grey tin, the reference for Sn, about 0.1 eV per atom too far below white tin, the metal (against the real difference in Mehl et al., arXiv:2010.07168). So a metal's formation energy can be about 0.1 eV too high for each Sn atom, as our fit to measured intermetallics also finds, with a wide scatter. That changes its energy above the hull only where elemental Sn is a competing phase.", "In our tests r²SCAN made most magnetic metals' net moments too large, a few by over half. A weak moment can be several times too large, and even a large one may not be real."], "caution": "Some of these results are doubtful; see the notes after them.", "values": {"magnetic_order": "ferromagnetic", "kind_of_order_is_decided_in_this_method": true, "net_moment_μB_per_formula_unit": 1.04, "magnetisation_T": 0.093, "site_moments_μB": {"Co": 1.24}, "spin_polarisation_at_fermi_level_percent": 64, "with_spin_orbit": {"sizes_of_spin_moments_μB": {"Co": 1.28}, "net_spin_moment_μB_per_formula_unit": 1.15}, "without_it_on_the_same_k_points": {"sizes_of_spin_moments_μB": {"Co": 1.28}, "net_spin_moment_μB_per_formula_unit": 1.15}, "list_of_orders": [{"order": "parallel spins", "energy_meV_per_magnetic_atom": 0}, {"order": "spins opposed in none of the Co–Co pairs at 4.72 Å and half at 5.85 Å", "energy_meV_per_magnetic_atom": 23}, {"order": "spins opposed in half of the Co–Co pairs at 4.72 Å and all at 5.85 Å (0.9 μB on Co)", "energy_meV_per_magnetic_atom": 39}, {"order": "spins opposed in half of the Co–Co pairs at 4.72 Å and half at 5.85 Å (1.0 μB on Co)", "energy_meV_per_magnetic_atom": 43}, {"order": "spins opposed in all of the Co–Co pairs at 4.72 Å and all at 5.85 Å", "energy_meV_per_magnetic_atom": 47}]}, "structure": {"cell": {"a": 6.667, "c": 11.729}, "sites": [["Mg", "4c", 0, 0, 0], ["Co", "4a", 0, 0, 0.25], ["Sn", "16l", 0.1591, 0.6591, 0.1413]], "relaxed_in": "r²SCAN", "starting_structure": "a calculated one, made by putting other elements into a structure from the Materials Project or the Crystallography Open Database and relaxing it with the learned potential PET-OMat"}, "ground_state": {"method": "r²SCAN", "program": "dft", "energy_above_hull_meV_per_atom": 127}, "notes_on_the_results": {"notes": ["By their coarse meshes of k-points, the list's energies can be several meV off.", "This is the lowest state found from nine collinear starts. The list's distances and energies, per Co, are from rougher runs with fewer k-points, on the structure relaxed from parallel spins. With the two compared states relaxed and with the full k-points, the best other state of short period (spins opposed in half of the pairs at 4.72 Å and all at 5.85 Å) lies 41 meV per Co higher. An order that turns over less often, as with two layers up and two down, or unevenly, as with one spin in four, lies closer to parallel spins, at +39 meV per Co with the full k-points, but isn't counted as the best other state. The list leaves out further states, from +47 up."]}}